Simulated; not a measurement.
{"formula": "RhSn2", "space_group": "I4/mcm", "property": "relaxed structure and ground state", "method": {"name": "BLYP", "program": "dft", "in_general": "The crystal is relaxed with density functional theory in a plane-wave PAW code, using BLYP, a GGA functional, with spin. DFT starts from a learned potential's guess (PET-MAD or PET-OMat) where that lies near the starting structure, and from the starting structure too where the guess goes far. A few collinear magnetic orders are tried wherever a moment survives, and the relaxation keeps the starting symmetry unless such an order lowers it. All this is at 0 K, for perfectly ordered crystals, without zero-point energy, spin–orbit coupling, a Hubbard U or long-range dispersion forces."}, "values": {"volume_Å3_per_atom": 21.76, "density_g_per_cm3": 8.66, "formation_energy_eV_per_atom": -0.162, "band_gap_eV": 0.0, "magnetic_order": "none"}, "structure": {"cell": {"a": 6.63, "c": 5.94}, "sites": [["Rh", "4a", 0, 0, 0.25], ["Sn", "8h", 0.1631, 0.6631, 0]], "relaxed_in": "BLYP", "starting_structure": "a measured one from the Crystallography Open Database", "before_relaxation": {"space_group": "I4/mcm", "cell": {"a": 6.41, "c": 5.656}, "sites": [["Rh", "4a", 0, 0, 0.25], ["Sn", "8h", 0.1605, 0.6605, 0]]}}, "measured": ["Measured at an unlisted temperature: a = 6.410 Å and c = 5.656 Å (Havinga et al., Journal of the Less-Common Metals 27, 169, 1972; COD 1523795). The relaxed volume is 12.3% larger. In the measured cell, the relaxed fractional coordinates put every atom within 0.03 Å of its measured place."], "notes_on_the_results": {"notes": ["Relaxed RhSn₂: space group I4/mcm, 6 atoms in the primitive cell, 21.76 Å³ per atom, 8.66 g/cm³", "Neighbours: Rh has 8 Sn at 2.89 Å and 2 Rh at 2.97 Å. Sn has 4 Rh at 2.89 Å and 11 Sn at 3.06 to 3.67 Å.", "Formation energy: −0.162 eV per atom, from fcc Rh (space group Fm-3m) and grey Sn (space group Fd-3m).", "Magnetism: no moments. No lower state came from starting with parallel or opposed spins.", "Band gap (BLYP): none, so it is a metal. The density of states at the Fermi level, averaged over about 0.1 eV, is 0.49 per eV per atom."]}, "run_times": {"this_calculation": ["BLYP single point, 10 runs: from 4 s (6 atoms, 72 k-points, spin-polarised) to 10 s (12 atoms, 128 k-points, spin-polarised, light settings) on 4 vCPUs (AMD EPYC), summing to 71 s.", "BLYP single point (12 atoms, 128 k-points, spin-polarised, light settings): 13 s on 16 vCPUs (Intel Xeon).", "BLYP relaxation (6 atoms, 7×7×7 k-mesh, 6 steps): 7 s on 4 vCPUs (AMD EPYC).", "BLYP single point with band energies (6 atoms, 7×7×7 k-mesh, bands at 163 k-points): 16 s on 4 vCPUs (AMD EPYC).", "Together these used 9.7 vCPU-minutes."]}}